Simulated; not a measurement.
{"formula": "PdSeO3", "space_group": "C2/m", "property": "point defect", "of": {"defect": "interstitial Li"}, "method": {"name": "DD-RSH-CAM supercell at one k-point, with the atoms held where r²SCAN+rVV10 left them after a search in PBEsol, and corrected for its size", "program": "VASP 6.6.1, with our DFT code for the band gap and the permittivities, and pydefect 0.10.1 for the correction", "known_error": "This sort of defect wasn't checked systematically, but donors' levels deeper than 0.1 eV were 0.4 eV from measured ones on average, and anion vacancies' 0.2 eV."}, "notes": ["Charges from +1 to −1 were calculated, in a supercell of 50 atoms whose images lie 9.7 Å apart. There, at one mean-value k-point, away from Γ, VASP relaxed six defect structures with PBEsol, and then, with r²SCAN+rVV10, the best at each charge that the defect held. A relaxation stops, often at its first step in the second functional, once it is predicted to gain under 4 meV more in the first or 8 meV in the second, and that gain is counted. One that runs out of steps may have up to 50 meV left. The size correction (after Kumagai and Oba) uses a static permittivity of 5.1 to 7.6 by axis.", "VASP then ran DD-RSH-CAM on three of the defect's structures and on the perfect cell, with the atoms held. Those are the states that were stable in r²SCAN or might become so, and the hybrid hasn't tested any other charge. The valence-band top is the perfect cell's highest level, moved by r²SCAN's step from its k-point to the true top, and the gap of 3.7 eV is DD-RSH-CAM's by our DFT code. DD-RSH-CAM's share of exact exchange falls from 100% at short range to 20% at long range, which is the inverse of the crystal's electronic permittivity, and is half way between at 0.4 Å. Where a band edge is made of d levels whose shell isn't full, DD-RSH-CAM's gap can be far too wide: by 1 to 3 eV in the monoxides from MnO to NiO (Liu et al., 2020, J. Phys.: Condens. Matter 32, 015502). In our tests it is 0.7 eV too wide in TiO₂, whose shell is empty, and in LiCoO₂, whose cobalt has no moment, it is 6.5 eV where HSE06 gives 4.2.", "Only its likeliest places were calculated, so a lower one may have been missed. Only the nearest neighbours are listed, so longer bonds may be left out."], "caution": "Some of these results are doubtful; see the notes after them.", "structure": {"cell": {"a": 6.582, "b": 7.082, "c": 7.017, "beta": 117.35}, "sites": [["Pd", "4e", 0.25, 0.25, 0], ["Se", "4i", 0.1691, 0, 0.3556], ["O", "4i", 0.1136, 0, 0.8655], ["O", "8j", 0.2244, 0.3083, 0.7096]], "relaxed_in": "r²SCAN+rVV10", "starting_structure": "a calculated one from the Materials Project"}, "values": {"host_band_gap_eV": 3.73, "stable_charges": [1, 0], "further_charges_may_be_stable": true, "transition_levels": [{"charges": "+1/0", "above_valence_band_eV": 2.74, "below_conduction_band_eV": 0.99}]}, "ground_state": {"method": "r²SCAN+rVV10", "program": "our DFT code", "energy_above_hull_meV_per_atom": 7, "magnetic_order": "none"}, "notes_on_the_results": {"notes": ["As the Fermi level rises through the gap, the defect's charge goes from +1 to 0. (+1/0) lies 2.74 eV above the valence-band top and 0.99 eV below the conduction-band bottom. No negative state was found to be stable in the gap (but no starting structure put a second electron into the first one's distortion).", "Counting from the valence-band top, the study from r²SCAN+rVV10's energies, in HSE06's gap of 2.2 eV, has (+1/0) at 1.73 eV. That puts (+1/0) 0.47 eV below HSE06's conduction-band bottom. That study's energy at a charge of 0 isn't plain r²SCAN's, whose self-interaction tends to spread a carrier. The trapped electron's energy is taken from its orbital, as calculated in the same structure without that carrier. Not all of that study's levels are settled.", "At a charge of +1, it has 3 O at 2.03 to 2.16 Å. At a charge of 0, with one unpaired electron and 79% of the atoms' spin on one Pd, it has 3 O at 2.05 to 2.17 Å.", "At a charge of 0, DD-RSH-CAM leaves a force of 0.9 eV/Å, net of any in the perfect cell, on an atom, so that state might gain up to some tenths of an eV by relaxing. With self-interaction taken out, the study in r²SCAN traps an electron 0.47 eV from the conduction-band bottom, at a charge of 0. Methods can differ by half an eV or more on such a carrier, even on one structure.", "The remaining notes are on the crystal's structure and ground state.", "In our tests on compounds of Rh, Ir, Pd, Pt or Au with oxygen or a halogen, so narrow a gap in r²SCAN+rVV10 was typically 45 to 65% narrower than HSE06's, which may itself be too wide."]}, "run_times": {"this_property": ["Our DFT code, r²SCAN DFPT permittivity and Born charges with their ground state (10 atoms, 288 k-points, further k-points of its own for the field's response): 62 s on 16 vCPUs (AMD EPYC).", "Our DFT code, RPA@r²SCAN dielectric matrix at one q-point with its ground state (10 atoms, 9 k-points, 1,304 empty bands, 150 eV screening cutoff): 19 s on 16 vCPUs (AMD EPYC).", "Our DFT code, DD-RSH-CAM single point (10 atoms, 128 k-points): 76 s on 16 vCPUs (AMD EPYC).", "Our DFT code, DD-RSH-CAM's screened stand-in single point with band energies (10 atoms, 128 k-points, bands at 2 k-points): 99 s on 16 vCPUs (AMD EPYC).", "Our DFT code, r²SCAN single point, 2 runs (10 atoms): 7 s (64 k-points) and 10 s (288 k-points) on 4 vCPUs (AMD EPYC).", "Our DFT code, r²SCAN single point with band energies (10 atoms, 144 k-points, bands at 258 k-points): 8 s on 16 vCPUs (AMD EPYC).", "Our DFT code, r²SCAN single point with band energies, 2 runs (10 atoms, 144 k-points): 7 s (bands at 22 k-points) and 11 s (bands at 4 k-points) on 4 vCPUs.", "Our DFT code, HSE06 single point with band energies (10 atoms, 128 k-points, bands at 2 k-points): 52 s on 16 vCPUs (AMD EPYC).", "Our DFT code, r²SCAN DFPT Γ-point phonons, permittivity and Born charges with their ground state (10 atoms, 288 k-points, further k-points of its own for the field's response): 3.7 min on 16 vCPUs (Intel Xeon).", "pydefect, finite-size charge corrections, 14 runs: 2 to 4 s each on 4 vCPUs, summing to 33 s.", "Its runs, timed or not, include those on the perfect crystal, and the semilocal search for the defect's structures."]}}